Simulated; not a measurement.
{"formula": "TlAgBaCl6", "space_group": "P312", "property": "orbital make-up of the electronic states", "method": {"name": "r²SCAN+rVV10, with Löwdin's projections of the states", "program": "our DFT code", "known_error": "In our tests on 61 crystals, our DFT code and VASP agreed within 0.05 eV on a centre and 1 point on a share nine times in ten, but another choice of orbitals often changes a share by 10 to 60% of itself, and typically moves a centre by 0.1 eV, or by 0.3 for an early metal's d and 0.7 for a metal's p."}, "notes": ["Our DFT code projects the states on free atoms' orbitals, made orthogonal by Löwdin's method, and our own script averages over energy, so counts and shares are approximate.", "A shell's centre is the mean energy of the middle 80% of its filled states, over all its element's atoms, and its marks are the means around their 10% and 90% points. Its count includes its share of the bonds, so a formally empty shell has one too.", "The shares of the highest filled and the lowest empty state are means over any states that are degenerate with them. Those within 0.3 eV can differ, since a flatter band nearby can outweigh that state.", "The rest of the states lies in shells that aren't named, such as most elements' outer s, or in no orbital, as between the atoms. Most metals' empty p shells aren't projected on, so their neighbours' counts and shares take in part of that weight.", "The empty d shell of Ba is projected on for the shares, and not for the counts.", "The d shell of Ba is wide enough to take in part of the neighbours' states, so its weight in the filled states can be too high.", "These states are calculated without spin–orbit coupling, which would split Ba 5p and Tl 6p.", "The remaining notes are on the crystal's structure and ground state.", "r²SCAN+rVV10 puts Cu's and Ag's filled d levels too high, so such a compound's gap is typically 1 to 2 eV too narrow, and can close."], "structure": {"cell": {"a": 6.88, "c": 6.513}, "sites": [["Tl", "1a", 0, 0, 0], ["Ag", "1c", "1/3", "2/3", 0], ["Ba", "1f", "2/3", "1/3", 0.5], ["Cl", "6l", 0.0268, 0.3208, 0.7677]], "relaxed_in": "r²SCAN+rVV10", "starting_structure": "a calculated one from the Alexandria database"}, "values": {"filled_shells": {"Tl 6s": {"electrons_per_atom": 1.0, "centre_eV": -6.88, "lower_mark_eV": -13.9, "upper_mark_eV": -6.0}, "Tl 6p": {"electrons_per_atom": 1.3, "centre_eV": null, "lower_mark_eV": null, "upper_mark_eV": -3.1}, "Ag 4d": {"electrons_per_atom": 9.9, "centre_eV": -1.48, "lower_mark_eV": -3.2, "upper_mark_eV": -0.1}, "Ba 5p": {"electrons_per_atom": 6.0, "centre_eV": -11.92, "lower_mark_eV": -12.2, "upper_mark_eV": -11.7}, "Cl 3p": {"electrons_per_atom": 5.6, "centre_eV": -2.53, "lower_mark_eV": -4.1, "upper_mark_eV": -1.3}}, "shares_within_0.3_eV_of_the_valence_band_top_percent": {"Ag 4d": 55, "Cl 3p": 41, "Ba 5d": 1, "the rest": 2}, "shares_within_0.3_eV_of_the_conduction_band_bottom_percent": {"Cl 3p": 44, "Tl 6s": 43, "Ba 5d": 4, "Ag 4d": 1, "the rest": 7}, "shares_of_the_highest_filled_state_percent": {"Ag 4d": 53, "Cl 3p": 46, "the rest": 1}, "shares_of_the_lowest_empty_state_percent": {"Tl 6s": 40, "Cl 3p": 39, "Ag 4d": 1, "Ba 5d": 1, "the rest": 19}}, "ground_state": {"method": "r²SCAN+rVV10", "program": "our DFT code", "energy_above_hull_meV_per_atom": 51, "magnetic_order": "none"}, "notes_on_the_results": {"notes": ["Part of Tl 6p lies far down, among the s bands, which pull its lower mark down to −14.9 eV, and can pull its centre too, which comes out at −8.03 eV, so neither is given as a value.", "Energies are from the valence-band top, and states are counted down to −12 eV, or −17 for Tl 6s, Tl 6p, Ba 5p and Cl 3p. A shell may have gaps between its marks, so its centre is a mean and needn't be a level. Weight in a distant band can pull a mark far out, and the centre too.", "The highest energy at which Ba 5p holds most of the states is −11.84 eV, and the next band begins 0.60 eV above that.", "The remaining notes are on the crystal's structure and ground state.", "The crystal's relaxation began in space group C2 with 9 atoms in the primitive cell, and ended within 0.03 Å of the higher symmetry of space group P312."]}, "run_times": {"this_property": ["Our DFT code, r²SCAN+rVV10 single point with density of states, 2 runs (9 atoms, 100 k-points, 900-point k-mesh for the density of states): 36 to 77 s each on 16 vCPUs (Intel Xeon).", "Of these, the runs added for the analysis of the shells (methods run: r²SCAN+rVV10) used 21 vCPU-minutes.", "Of these, the runs added for the analysis of the band edges (methods run: r²SCAN+rVV10) used 9.6 vCPU-minutes.", "A calculation may also rest on runs that weren't added for it."]}}